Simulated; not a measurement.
{"series": "Selective deposition: RuCpEt(CO)₂ [dicarbonyl(cyclopentadienyl)(ethyl)ruthenium], after each inhibitor, on two surfaces. The first is bare Ru(0001), and the second is amorphous SiO₂ with 4.1 OH per nm²", "what_changes": "the inhibitor", "about": "These values are gathered from the members' own records, and the series may have further members that aren't given here. A pair of members is compared in the methods that have both. The methods disagree on it if two put it in opposite orders, each by more than any stated margin, and it's otherwise too close to tell if one is within that margin. Signs are counted likewise. A percentage is null where the mean size is within the margin. Agreement between methods doesn't show that they're right.", "quantities": [{"quantity": "the inhibitor's binding energy on the first clean surface less that on the second, in eV, which is negative where the first binds it more strongly", "methods_and_checks": ["Plane-wave PAW DFT, on periodic slabs. Learned potentials quenched any glass and proposed the poses and paths, and r²SCAN+rVV10 refined the lowest, so it gives the structures, bond lengths and charges. The other functionals' energies are single points on those structures, with hybrids only where the slab has a gap. A lower pose or path may exist, and only a few sorts of first reaction were searched. This method's transition states missed our check against measurements: r²SCAN+rVV10 put 18 of 19, mostly of small molecules on silicon and metals, lower against the gas than experiments do, and was off by 0.38 eV on average (76% of their mean size, or 3.7 decades in a rate at 250 °C), and rev-vdW-DF2 by 0.30 eV (59%). A second check judged r²SCAN+rVV10's mean errors by pass marks that we fixed beforehand. Its measurements are mostly of small molecules, and its desorptions mostly of weakly bound ones, near 200 K. The 55 free-energy barriers to desorption from metals were 22% off, mostly too high, which passes, but is no better than guessing one value for all (rev-vdW-DF2 was 30% off, mostly too low, and misses). Without Au and Ag r²SCAN+rVV10's error is 32%, which would miss. The 31 on bare oxides and graphite were 18% off, which passes (rev-vdW-DF2 was 29% off, and misses). The 20 prefactors of desorption were 1.5 decades off, mostly too high, which only just passes, but is no better than guessing one value for all. The 16 free-energy barriers to a first reaction on metals were 26% off, mostly too low, which misses (rev-vdW-DF2 was 26% off, mostly too low, and misses). The 14 free-energy barriers to a layer's decomposition on metals were 51% off, mostly too high, which misses, and is no better than guessing one value for all (rev-vdW-DF2 was 50% off, and misses). The worst was four times too high, in a perfect layer that left its fragments no free site, and 3 more layers gave no value. The 10 chances that a precursor reacts at a collision were 4.2 decades off, too high in 8, which misses, and is no better than guessing one value for all (rev-vdW-DF2 was 4.0 decades off, too high in 8, and misses). About half of those references are our estimates from the dose that saturates a face, whereas the calculation is for its best site. The 12 chances that H₂ or CH₄ reacts at a collision with a metal were 1.6 decades off, too high in 12, which passes (rev-vdW-DF2 was 1.0 decades off, too high in 10, and passes). The 43 full layers' densities were 27% off, which misses. On metals the outcome was right for 42 of 43 molecules that react on heating, and 18 of 27 that leave whole, which misses. Another 5 of its slowest cases hadn't ended. No rate was checked for a precursor of Mo, Ru or Hf, on a native oxide, or for any precursor on a layer. These are calculated steps on ideal slabs, and no forecast of whether or where a film grows, even where the methods agree. A rule that we built on such steps called 22 of 50 published cases of selective deposition rightly (44%), where always saying “no selectivity” gets 25."], "members": [{"member": "AcOH [acetic acid]", "r²SCAN+rVV10": -0.01, "rev-vdW-DF2": 0.13, "optB88-vdW": 0.24}, {"member": "BuSH [butanethiol]", "r²SCAN+rVV10": -1.14, "rev-vdW-DF2": -0.87, "optB88-vdW": -0.57}, {"member": "Hacac [acetylacetone (enol)]", "r²SCAN+rVV10": -1.01, "rev-vdW-DF2": -0.6, "optB88-vdW": -0.2}, {"member": "SiMe₂(NMe₂)₂ [bis(dimethylamino)dimethylsilane]", "r²SCAN+rVV10": -0.78, "rev-vdW-DF2": -0.4, "optB88-vdW": -0.21}, {"member": "SiMe₃(NMe₂) [(dimethylamino)trimethylsilane]", "r²SCAN+rVV10": -0.37, "rev-vdW-DF2": -0.04, "optB88-vdW": 0.14}, {"member": "aniline", "r²SCAN+rVV10": -2.34, "rev-vdW-DF2": -2.0, "optB88-vdW": -1.44}], "agreement": {"margin": 0.05, "all methods": {"on_each_member's_sign": {"agree": 4, "disagree": 1, "too_close_to_tell": 1}, "on_each_pair's_order": {"agree": 14, "disagree": 0, "too_close_to_tell": 1}}, "rev-vdW-DF2 against r²SCAN+rVV10": {"on_each_member's_sign": {"agree": 4, "disagree": 0, "too_close_to_tell": 2}, "on_each_pair's_order": {"agree": 15, "disagree": 0}, "mean_difference": 0.312, "mean_absolute_difference_as_percent_of_the_mean_size": 33.1, "mean_absolute_difference_in_changes_between_members_as_percent_of_their_mean_size": 11.9}, "optB88-vdW against r²SCAN+rVV10": {"on_each_member's_sign": {"agree": 4, "disagree": 1, "too_close_to_tell": 1}, "on_each_pair's_order": {"agree": 14, "disagree": 0, "too_close_to_tell": 1}, "mean_difference": 0.602, "mean_absolute_difference_as_percent_of_the_mean_size": 63.9, "mean_absolute_difference_in_changes_between_members_as_percent_of_their_mean_size": 29.2}}}]}